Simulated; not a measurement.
{"formula": "AlCrWO6", "space_group": "P-31c", "property": "band gap and magnetic moments under pressure", "method": {"name": "r²SCAN+U (U = 1 eV on Cr and 3 eV on W), from cells of slightly less and more volume with the shape and atoms relaxed, at 0 K", "program": "dft", "known_error": "In our tests of r²SCAN on nine mostly stiff crystals without moments, the gap's dE/d ln V was on average 1.0 eV from the measured one and its dE/dP 7 meV per GPa, though a soft crystal's error per GPa can be many times that, and those tests say nothing of a magnet's slopes."}, "notes": ["The slopes leave out spin–orbit coupling, which can change them.", "The remaining notes are on the crystal's structure and ground state.", "In our tests on oxides, the gap in r²SCAN with a U missed measured ones by 0.5 eV on average, and was about as often too wide as too narrow.", "r²SCAN+U can choose the wrong magnetic order, or give one to a crystal that really has none."], "caution": "Some of these results are doubtful; see the notes after them.", "structure": {"cell": {"a": 4.891, "c": 8.639}, "sites": [["Al", "2c", "1/3", "2/3", 0.25], ["Cr", "2b", 0, 0, 0], ["W", "2d", "2/3", "1/3", 0.25], ["O", "12i", 0.0027, 0.3442, 0.1313]], "relaxed_in": "r²SCAN+U (U = 1 eV on Cr and 3 eV on W)", "starting_structure": "a calculated one from the Alexandria database"}, "values": {"gap_slope_with_pressure_meV_per_GPa": null, "gap_slope_with_log_volume_eV": null, "least_direct_gap_slope_with_log_volume_eV": null, "log_moment_slope_with_log_volume": 0.24, "hydrostatic_bulk_modulus_GPa": 207}, "ground_state": {"method": "r²SCAN+U", "program": "dft", "energy_above_hull_meV_per_atom": 91, "band_gap_eV": 2.38, "band_gap_with_spin_orbit_eV": 2.33, "magnetic_order": "antiferromagnetic"}, "notes_on_the_results": {"notes": ["With 2% less and more volume (steps of 0.02 in ln V), and the shape and atoms relaxed, in the same magnetic order, the pressure changes by +4.33 and −3.95 GPa, which is a bulk modulus of 207 GPa. Each 1% of volume changes a by 0.25% and c by 0.51%.", "The r²SCAN+U gap changes by +6 meV when squeezed and by −16 meV when stretched. Those make no single slope. The squeezed side alone gives a dE/d ln V of −0.28 eV and the stretched side −0.81, and neither counts as a result.", "The least direct gap changes by +7 meV when squeezed and by −18 meV when stretched. Those make no single slope. The squeezed side alone gives a dE/d ln V of −0.36 eV and the stretched side −0.88, and neither counts as a result.", "The integral of the spin density's size, which is 0.35 μB per atom, changes by −0.46% when squeezed and by +0.49% when stretched, so d ln m/d ln V is 0.24."]}, "run_times": {"this_property": ["r²SCAN+U relaxation in a fixed cell, 7 runs (36 atoms, 108 k-points, spin-polarised): from 48 s to 98 s (both of those: 2 steps) on 16 vCPUs, summing to 8.7 min.", "r²SCAN+U single point with band energies, 3 runs (36 atoms, 108 k-points, bands at 58 k-points, spin-polarised): 46 to 68 s each on 16 vCPUs, summing to 2.8 min.", "Together these used 3.1 vCPU-hours."]}}